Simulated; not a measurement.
{"formula": "AgHg2BS4", "space_group": "Pmn2_1", "property": "spontaneous polarisation and its reversal", "method": {"name": "r²SCAN, by the Berry phase along a path from a relaxed non-polar structure, at 0 K", "program": "The DFT code, with our own scripts for that structure, the path, the branch and the barrier", "known_error": "No measurement tests this route's polarisation, but those of 22 ferroelectric phases were typically 28% from the measured ones in our tests."}, "notes": ["The polarisation by this route is the change from the reference, a non-polar structure halfway to the reversed crystal, on the one branch that the Berry phase follows over 11 points of a path from there to the crystal, which are interpolated and not relaxed. It is the charge that this route carries, and one that moves other atoms, or turns whole molecules, can give another size or the opposite sign.", "The reference was relaxed with its symmetry held, and is given with its own axes, origin and order of sites.", "The shifts of the crystal's sites run from the reference to the crystal, and are measured from the mean of the S atoms.", "The reference is the top of the path. Another route could be easier.", "The ideal field comes from the path's steepest slope of the energy against the polarisation, with the whole crystal turning over at once. Real crystals switch at far lower fields, by moving the walls between domains, if they don't break down first.", "The search went on to far references, which take a large shear, or a shift of over 1.2 Å for some atom or 0.56 Å as a root mean square.", "Of six far references that were found, DFT was given only the one that a learned potential, PET-OMat, chose after relaxing each itself. No value here is the potential's.", "Spin–orbit coupling, which the path leaves out, may narrow the gap along it, and if it closes the gap the polarisation doesn't hold.", "The tests that give the known error had no compound of Hg.", "The remaining notes are on the crystal's structure and ground state.", "r²SCAN puts Cu's and Ag's filled d levels too high, so such a compound's gap is typically 0.6 to 1.1 eV too narrow, and can close."], "caution": "Some of these results are doubtful; see the notes after them.", "values": {"spontaneous_polarisation_μC_per_cm2": null, "switching_barrier_upper_bound_meV_per_atom": 155, "polar_well_depth_upper_bound_meV_per_atom": 155, "ideal_switching_field_upper_bound_MV_per_cm": 25.5, "polarisation_by_this_route_μC_per_cm2": 68.2, "its_components_along_the_axes_μC_per_cm2": {"c": -68.2}, "quanta_between_branches_μC_per_cm2": {"c": 31.0}, "shifts_along_the_polarisation_Å": {"Ag": 0.76, "Hg": 0.96, "B": 0.8, "S1": 0.06, "S2": -0.49, "S3": 0.22}, "reference_band_gap_eV": 1.0, "reference_energy_above_the_crystal_meV_per_atom": 155, "reference_structure": {"space_group": "Pmmn", "origin_choice": 2, "cell": {"a": 7.154, "b": 7.918, "c": 6.866}, "sites": [["Ag", "2a", 0.25, 0.25, 0.1905], ["Hg", "4e", 0.25, 0.5093, 0.6651], ["B", "2b", 0.25, 0.75, 0.1853], ["S", "2a", 0.25, 0.25, 0.8393], ["S", "2b", 0.25, 0.75, 0.92], ["S", "4e", 0.25, 0.5473, 0.3123]]}}, "structure": {"cell": {"a": 7.796, "b": 6.621, "c": 6.456}, "sites": [["Ag", "2a", 0, 0.148, 0], ["Hg", "4b", 0.2432, 0.2992, 0.4694], ["B", "2a", 0, 0.8108, 0.4944], ["S", "2a", 0, 0.0816, 0.6084], ["S", "2a", 0, 0.8099, 0.1947], ["S", "4b", 0.2088, 0.6784, 0.5848]], "relaxed_in": "r²SCAN", "starting_structure": "a calculated one from the Alexandria database"}, "ground_state": {"method": "r²SCAN", "program": "dft", "energy_above_hull_meV_per_atom": 29, "magnetic_order": "none"}, "notes_on_the_results": {"notes": ["The polarisation is given as this route's and not as the crystal's, since the route breaks covalent bonds of B and S, and so doesn't show that a field could reverse the crystal.", "The path has a gap at every point that was calculated.", "A far one, in space group Pmmn, lies 187 meV per atom above the crystal. It gives no polarisation, since it has no gap, or one under 0.15 eV, in r²SCAN (whose gaps are usually too narrow)."]}, "run_times": {"this_property": ["r²SCAN relaxation, 5 runs (16 atoms): from 5 s (54 k-points, 2 steps) to 21 s (72 k-points, 12 steps) on 16 vCPUs (AMD EPYC), summing to 67 s.", "r²SCAN single point with band energies (16 atoms, 36 k-points, bands at 66 k-points): 9 s on 16 vCPUs (AMD EPYC).", "r²SCAN single point with band energies (16 atoms, 36 k-points, bands at 20 k-points): 10 s on 4 vCPUs (AMD EPYC).", "r²SCAN single point with Berry-phase polarisation, 13 runs (16 atoms, 5×5×5 k-mesh): 65 to 87 s each on 4 vCPUs (AMD EPYC), summing to 17 min.", "The learned potential PET-OMat, screening of polarisation-switching paths (16 atoms, 6 paths): 41 s on 4 vCPUs (AMD EPYC).", "r²SCAN single point (16 atoms, 300 k-points): 11 s on 16 vCPUs (AMD EPYC).", "Together these used 94 vCPU-minutes."]}}